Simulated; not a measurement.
{"formula": "Cu2ZnSnSe3S", "space_group": "P1", "property": "surface energy and band edges", "of": {"face": "(1 0 -1)", "terminations": ["half a plane of Cu, with S at 0.53 Å beneath it as cut", "half a plane of Cu, with Se at 0.54 Å beneath it as cut"]}, "method": {"name": "r²SCAN on a slab", "program": "dft"}, "notes": ["The cut leaves half of one plane on each side, and a face that ends in a whole plane can have very different values.", "The cut breaks 7.1 Cu–Se (2.42 to 2.43 Å), 2.8 Zn–S (2.35 Å) and 1.4 Cu–S (2.27 Å) bonds per nm², for the two new faces together.", "The slab's two sides differ, so its energy and stress are their means, and any pair of numbers is in the order of the terminations.", "The slab is bare and stoichiometric. A learned potential (PET-OMat) chose its cut.", "The values leave out spin–orbit coupling.", "The remaining notes are on the crystal's structure and ground state.", "r²SCAN puts Cu's and Ag's filled d levels too high, so such a compound's gap is typically 0.6 to 1.1 eV too narrow, and can close."], "caution": "Some of these results are doubtful; see the notes after them.", "structure": {"cell": {"a": 5.625, "b": 5.627, "c": 6.872, "alpha": 114.05, "beta": 113.9, "gamma": 90.16}, "sites": [["Cu", "1a", 0, 0, 0], ["Cu", "1a", 0.2953, 0.7635, 0.5282], ["Zn", "1a", 0.5277, 0.4827, 0.0084], ["Sn", "1a", 0.7702, 0.2402, 0.5157], ["Se", "1a", 0.1623, 0.6411, 0.7755], ["Se", "1a", 0.3739, 0.373, 0.2542], ["Se", "1a", 0.9134, 0.8537, 0.2547], ["S", "1a", 0.6448, 0.1129, 0.7714]], "relaxed_in": "r²SCAN", "starting_structure": "a calculated one from the Materials Project", "slab": {"atoms": 64, "thickness_A": 20.1, "surface_cell": {"a": 6.89, "b": 10.53, "gamma": 102.6}}}, "values": {"mean_surface_energy_J_per_m2": null, "ionisation_energy_eV": null, "electron_affinity_eV": null}, "ground_state": {"method": "r²SCAN", "program": "dft", "energy_above_hull_meV_per_atom": 16, "magnetic_order": "none"}, "notes_on_the_results": {"notes": ["As cut, the slab seems to have an electric field inside, from a polar cut or from charge that passes between its sides, and it wasn't relaxed. Another termination of this face needn't have one. Such a field tilts a slab's levels, and makes its energy depend on its thickness. So its figures are unreliable, and none is given as a value."], "on_the_method": {"known_error": "None applies, since it gives no value."}}, "run_times": {"this_property": ["The learned potential PET-OMat, first guess at the structure, which DFT may not use (8 atoms): 15 s on 4 vCPUs (AMD EPYC).", "The learned potential PET-OMat, screening and relaxations of candidate slabs, 6 runs (at most 128 atoms): from 37 s (1 face) to 2.5 min (14 faces) on 16 vCPUs, summing to 7.2 min.", "r²SCAN single point, 34 runs: from 22 s (16 atoms, 105 k-points) to 5.3 min (64 atoms, 48 k-points, cell with vacuum) on 16 vCPUs (AMD EPYC), summing to 68 min.", "r²SCAN single point, 8 runs: from 22 s (8 atoms, 150 k-points) to 59 s (24 atoms, 9 k-points, cell with vacuum) on 4 vCPUs (AMD EPYC), summing to 4.7 min.", "r²SCAN relaxation in a fixed cell, 6 runs (cell with vacuum): from 45 s (24 atoms, 16 k-points, 5 steps) to 3.4 min (40 atoms, 36 k-points, 5 steps) on 16 vCPUs (AMD EPYC), summing to 10 min.", "HSE06 single point with band energies, 2 runs (8 atoms, 100 k-points): 54 s (bands at 7 k-points) and 57 s (bands at 2 k-points) on 16 vCPUs (AMD EPYC).", "HSE06 single point, 3 runs: from 3.0 min (8 atoms, 100 k-points) to 11 min (24 atoms, 9 k-points, cell with vacuum) on 16 vCPUs (AMD EPYC), summing to 25 min.", "r²SCAN single point with band energies, 2 runs (8 atoms, bands at 1 k-point): 20 s (100 k-points) and 22 s (5×5×5 k-mesh) on 4 vCPUs (AMD EPYC).", "Together these used 30 vCPU-hours.", "These runs were for 11 cuts of its faces together."]}}